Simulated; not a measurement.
{"formula": "Cd4TeSe3", "space_group": "R3m", "property": "Seebeck coefficient against doping and temperature", "of": {"carriers": "holes"}, "method": {"name": "Boltzmann equation at a constant relaxation time, on r²SCAN's bands with spin–orbit coupling and without rVV10", "program": "The DFT code and BoltzTraP2 26.3.1", "known_error": "In our tests on 18 doped crystals with gaps under 1 eV in r²SCAN, it missed 76 measured coefficients by 24 μV/K in the median, and nine in ten by under 100."}, "notes": ["BoltzTraP2 interpolated the bands from 75 k-points that symmetry leaves distinct, and misses further points near the edges by about 1 meV.", "The undoped values hang on the gap, and the coefficient above all on the assumption that electrons and holes have the same relaxation time. At 300 K they hold only for a perfect crystal, since a real one's defects can outnumber so few carriers.", "Each mass is that of one parabolic band with as many holes and the same conductivity or Seebeck coefficient. Those are of the holes alone, and count the undoped crystal's own among them.", "While one sign of carrier conducts, the coefficient depends on how the relaxation time changes with energy, and not on its length. The second set of values has scattering in proportion to the density of states, which in doped crystals missed measurements by more, nearly always falling short, and sometimes had the wrong sign.", "Doping only moves the Fermi level in the static crystal's bands, which is crude at 10²¹ per cm³. Phonon drag and polarons are left out, and whether the crystal can be so doped or so heated isn't calculated.", "The remaining notes are on the crystal's structure and ground state.", "The ground state's two gaps alone don't show whether spin–orbit coupling has inverted the bands.", "With spin–orbit coupling a gap in r²SCAN+rVV10 is usually too narrow, unless the bands are inverted, so it needn't be nearer the real one than the gap without."], "caution": "Some of these results are doubtful; see the notes after them.", "structure": {"cell": {"a": 4.388, "c": 42.991}, "sites": [["Cd", "3a", 0, 0, 0], ["Cd", "3a", 0, 0, 0.2419], ["Cd", "3a", 0, 0, 0.4943], ["Cd", "3a", 0, 0, 0.747], ["Te", "3a", 0, 0, 0.3074], ["Se", "3a", 0, 0, 0.0612], ["Se", "3a", 0, 0, 0.5559], ["Se", "3a", 0, 0, 0.8085]], "relaxed_in": "r²SCAN+rVV10", "starting_structure": "a calculated one from the Alexandria database"}, "values": {"net_doping_per_cm3": [1e+18, 1e+19, 1e+20, 1e+21], "seebeck_coefficient_microvolt_per_K": {"300 K": [405, 210, 48, null], "600 K": [45, 263, 96, null], "900 K": [-104, 157, 137, null]}, "seebeck_coefficient_with_scattering_by_density_of_states_microvolt_per_K": {"300 K": [361, 188, 23, null], "600 K": [-261, 118, 58, null], "900 K": [-188, -165, 71, null]}, "seebeck_coefficient_by_axis_microvolt_per_K": {"a": {"300 K": [405, 210, 48, null], "600 K": [126, 267, 96, null], "900 K": [-47, 200, 137, null]}, "c": {"300 K": [304, 235, 22, null], "600 K": [-378, -221, 85, null], "900 K": [-278, -348, 75, null]}}, "conductivity_over_relaxation_time_1e18_per_ohm_m_s": {"300 K": [0.076, 0.73, 5.2, null], "600 K": [0.15, 0.6, 4.6, null], "900 K": [0.64, 0.67, 4.0, null]}, "conductivity_over_relaxation_time_by_axis_1e18_per_ohm_m_s": {"a": {"300 K": [0.11, 1.1, 7.7, null], "600 K": [0.19, 0.89, 6.8, null], "900 K": [0.72, 0.93, 6.0, null]}, "c": {"300 K": [0.00076, 0.0071, 0.056, null], "600 K": [0.073, 0.015, 0.046, null], "900 K": [0.47, 0.16, 0.058, null]}}, "undoped_seebeck_coefficient_microvolt_per_K": {"300 K": -255, "600 K": -159, "900 K": -133}, "undoped_seebeck_coefficient_with_scattering_by_density_of_states_microvolt_per_K": {"300 K": -450, "600 K": -244, "900 K": -180}, "undoped_seebeck_coefficient_by_axis_microvolt_per_K": {"a": {"300 K": -163, "600 K": -100, "900 K": -85}, "c": {"300 K": -529, "600 K": -325, "900 K": -265}}, "undoped_conductivity_over_relaxation_time_1e18_per_ohm_m_s": {"300 K": 0.0061, "600 K": 0.19, "900 K": 0.7}, "undoped_conductivity_over_relaxation_time_by_axis_1e18_per_ohm_m_s": {"a": {"300 K": 0.0069, "600 K": 0.21, "900 K": 0.76}, "c": {"300 K": 0.0046, "600 K": 0.15, "900 K": 0.56}}, "undoped_carriers_of_each_sign_per_cm3": {"300 K": 1.6e+16, "600 K": 6.1e+17, "900 K": 2.7e+18}, "fermi_level_below_the_valence_band_top_eV": {"300 K": [-0.07, 0.0, 0.13, null], "600 K": [-0.17, -0.06, 0.11, null], "900 K": [-0.23, -0.13, 0.08, null]}, "conductivity_mass_in_electron_masses": {"300 K": [0.37, 0.39, 0.55, null], "600 K": [0.47, 0.48, 0.62, null], "900 K": [0.57, 0.58, 0.7, null]}, "seebeck_mass_in_electron_masses": {"300 K": [0.51, 0.48, 0.35, null], "600 K": [0.43, 0.42, 0.37, null], "900 K": [0.41, 0.41, 0.39, null]}, "highest_power_factor_over_relaxation_time_1e10_W_per_m_K2_s": {"300 K": 3.3, "600 K": 5.6, "900 K": 8.8}, "doping_at_that_power_factor_per_cm3": {"300 K": 2e+19, "600 K": 3e+19, "900 K": 9e+20}, "seebeck_coefficient_at_that_power_factor_microvolt_per_K": {"300 K": 175, "600 K": 174, "900 K": 66}, "with_a_coefficient_of_at_least_100_microvolt_per_K": {"highest_power_factor_over_relaxation_time_1e10_W_per_m_K2_s": {"900 K": 7.7}, "doping_at_that_power_factor_per_cm3": {"900 K": 8e+19}, "seebeck_coefficient_at_that_power_factor_microvolt_per_K": {"900 K": 154}}, "gap_of_these_bands_eV": 0.27}, "ground_state": {"method": "r²SCAN+rVV10", "program": "dft", "energy_above_hull_meV_per_atom": 14, "magnetic_order": "none"}, "notes_on_the_results": {"notes": ["The undoped crystal's own electrons and holes change the coefficient by 10 μV/K or more up to 10¹⁹ per cm³ at 600 K and up to 10¹⁹ at 900 K, and the second set's often at heavier doping and lower temperature too. Those values, of which some even have their sign reversed, hang on the gap, and on giving electrons and holes the same relaxation time. r²SCAN usually makes a gap too narrow. HSE06 gives these bands a gap of 0.63 eV.", "The bands have a gap of 0.27 eV, against a gap of 0.53 eV without spin–orbit coupling.", "Within 0.3 eV of their top, the valence bands have maxima at Γ (one valley).", "A null Seebeck coefficient at one doping is where the Fermi level would lie over 0.5 eV beyond the gap, which wasn't calculated.", "The values without an axis are for grains of all orientations side by side. It can conduct under 5% as well along c as it does at best, so the coefficient there is of little use, and a few carriers of the other sign can set it.", "The highest power factor is sought among the dopings of 10¹⁷ to 10²¹ per cm³ that give the coefficient the carriers' own sign, and leave the Fermi level within 0.5 eV of the gap. At 900 K it is still rising at one of those limits. At 900 K its coefficient is under 100 μV/K in size, so the carriers' own conduction of heat would leave a poor thermoelectric.", "The remaining notes are on the crystal's structure and ground state.", "Another structure of this formula, one from the Materials Project in space group Pmm2, lies 6 meV per atom below the crystal.", "In r²SCAN+rVV10, a gap as narrow as this crystal's is often half the real one, or less."]}, "run_times": {"this_property": ["r²SCAN single point, 2 runs (8 atoms): 10 s (49 k-points) and 12 s (196 k-points) on 4 vCPUs (AMD EPYC).", "r²SCAN single point with band energies, 2 runs (8 atoms, 98 k-points): 12 s (bands at 3 k-points) and 22 s (bands at 59 k-points) on 4 vCPUs (AMD EPYC).", "r²SCAN+SOC single point with band energies, 4 runs (8 atoms, 100 k-points): from 13 s (bands at 12 k-points) to 21 s (bands at 36 k-points) on 16 vCPUs (AMD EPYC), summing to 70 s.", "BoltzTraP2, band interpolation and Boltzmann transport (8 atoms, 12 bands, 75 irreducible k-points): 6 s on 4 vCPUs (Intel Xeon).", "BoltzTraP2, band interpolation and search for valleys (8 atoms, 12 bands, 75 irreducible k-points): 6 s on 4 vCPUs (Intel Xeon).", "Together these used 23 vCPU-minutes."]}}